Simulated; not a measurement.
{"formula": "Ga2VMoO6", "space_group": "C2/c", "property": "band gap and magnetic moments under pressure", "method": {"name": "r²SCAN+U (U = 1 eV on V and 2.7 eV on Mo), from cells of slightly less and more volume with the shape and atoms relaxed, at 0 K", "program": "dft", "known_error": "In our tests of r²SCAN on nine mostly stiff crystals without moments, the gap's dE/d ln V was on average 1.0 eV from the measured one and its dE/dP 7 meV per GPa, though a soft crystal's error per GPa can be many times that, and those tests say nothing of a magnet's slopes."}, "notes": ["The remaining notes are on the crystal's structure and ground state.", "The gap in r²SCAN+U may be too narrow, but a U on Mo or W can also open a gap in a crystal that is really a metal.", "r²SCAN+U can choose the wrong magnetic order, or give one to a crystal that really has none."], "caution": "The crystal's structure or ground state is in some doubt; see the notes after the results.", "values": {"gap_slope_with_pressure_meV_per_GPa": -9.4, "gap_slope_with_log_volume_eV": 1.35, "least_direct_gap_slope_with_log_volume_eV": 1.09, "log_moment_slope_with_log_volume": 0.2, "hydrostatic_bulk_modulus_GPa": 143}, "structure": {"cell": {"a": 10.838, "b": 8.887, "c": 5.553, "beta": 112.55}, "sites": [["Ga", "8f", 0.2086, 0.0864, 0.1925], ["V", "4e", 0, 0.4018, 0.25], ["Mo", "4e", 0, 0.7623, 0.25], ["O", "8f", 0.1074, 0.2574, 0.1627], ["O", "8f", 0.1066, 0.4184, 0.6642], ["O", "8f", 0.1497, 0.0679, 0.8332]], "relaxed_in": "r²SCAN+U (U = 1 eV on V and 2.7 eV on Mo)", "starting_structure": "a calculated one from the Alexandria database"}, "ground_state": {"method": "r²SCAN+U", "program": "dft", "energy_above_hull_meV_per_atom": 92, "band_gap_eV": 1.78, "magnetic_order": "antiferromagnetic", "kind_of_order_is_decided_in_this_method": false}, "notes_on_the_results": {"notes": ["With 2% less and more volume (steps of 0.02 in ln V), and the shape and atoms relaxed, in the same magnetic order, the pressure changes by +2.94 and −2.79 GPa, which is a bulk modulus of 143 GPa. Each 1% of volume changes a by 0.20%, b by 0.20% and c by 0.59%, and the angles too.", "The r²SCAN+U gap changes by −28 meV when squeezed and by +26 meV when stretched, so dE/d ln V is 1.35 eV and dE/dP is −9.4 meV per GPa.", "The least direct gap changes by −23 meV when squeezed and by +20 meV when stretched, so its dE/d ln V is 1.09 eV and its dE/dP is −7.6 meV per GPa.", "The integral of the spin density's size, which is 0.51 μB per atom, changes by −0.40% when squeezed and by +0.39% when stretched, so d ln m/d ln V is 0.20.", "The remaining notes are on the crystal's structure and ground state.", "In its magnetic order, a distortion strains the crystal by up to 0.4% and shifts atoms by up to 0.03 Å, which is averaged out in the structure that is given."]}, "run_times": {"this_property": ["r²SCAN+U relaxation in a fixed cell, 9 runs (40 atoms, 84 k-points, spin-polarised): from 51 s (1 step) to 3.0 min (5 steps) on 16 vCPUs (AMD EPYC), summing to 20 min.", "r²SCAN+U single point with band energies, 3 runs (40 atoms, 84 k-points, bands at 55 k-points, spin-polarised): 73 to 96 s each on 16 vCPUs (AMD EPYC), summing to 4.2 min.", "Together these used 6.6 vCPU-hours."]}}